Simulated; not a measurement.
{"formula": "AlSiP3", "space_group": "Pnma", "property": "Seebeck coefficient against doping and temperature", "of": {"carriers": "electrons"}, "method": {"name": "Boltzmann equation at a constant relaxation time, on r²SCAN's bands with spin–orbit coupling", "program": "The DFT code and BoltzTraP2 26.3.1", "known_error": "In our tests on 18 doped crystals with gaps under 1 eV in r²SCAN, it missed 76 measured coefficients by 24 μV/K in the median, and nine in ten by under 100. Our checks add no k-points between the lines that a note describes, so a value can occasionally be off by several times what they show, above all where many bands cross near an edge, as in a supercell."}, "notes": ["The undoped values hang on the gap, and the coefficient above all on the assumption that electrons and holes have the same relaxation time. At 300 K they hold only for a perfect crystal, since a real one's defects can outnumber so few carriers.", "Each mass is that of one parabolic band with as many electrons and the same conductivity or Seebeck coefficient. Those are of the electrons alone, and count the undoped crystal's own among them.", "The values without an axis are for grains of all orientations side by side.", "While one sign of carrier conducts, the coefficient depends on how the relaxation time changes with energy, and not on its length. The second set of values has scattering in proportion to the density of states, which in doped crystals missed measurements by more, nearly always falling short, and sometimes had the wrong sign.", "The highest power factor is sought among the dopings of 10¹⁷ to 10²¹ per cm³ that give the coefficient the carriers' own sign, and leave the Fermi level within 0.5 eV of the gap.", "Doping only moves the Fermi level in the static crystal's bands, which is crude at 10²¹ per cm³. Phonon drag and polarons are left out, and whether the crystal can be so doped or so heated isn't calculated."], "caution": "Some of these results are doubtful; see the notes after them.", "values": {"net_doping_per_cm3": [1e+18, 1e+19, 1e+20, 1e+21], "seebeck_coefficient_microvolt_per_K": {"300 K": [-404, -214, -70, null], "600 K": [-422, -300, -128, null], "900 K": [-113, -299, -172, null]}, "seebeck_coefficient_with_scattering_by_density_of_states_microvolt_per_K": {"300 K": [-357, -170, -41, null], "600 K": [-415, -250, -83, null], "900 K": [-239, -274, -118, null]}, "seebeck_coefficient_by_axis_microvolt_per_K": {"a": {"300 K": [-406, -215, -71, null], "600 K": [-428, -303, -130, null], "900 K": [-136, -306, -174, null]}, "b": {"300 K": [-405, -214, -71, null], "600 K": [-486, -303, -131, null], "900 K": [-412, -350, -178, null]}, "c": {"300 K": [-402, -211, -66, null], "600 K": [-358, -294, -121, null], "900 K": [70, -242, -163, null]}}, "conductivity_over_relaxation_time_1e18_per_ohm_m_s": {"300 K": [0.09, 0.89, 8.2, null], "600 K": [0.097, 0.84, 7.9, null], "900 K": [0.43, 0.9, 7.6, null]}, "conductivity_over_relaxation_time_by_axis_1e18_per_ohm_m_s": {"a": {"300 K": [0.13, 1.3, 12, null], "600 K": [0.14, 1.2, 12, null], "900 K": [0.6, 1.3, 11, null]}, "b": {"300 K": [0.068, 0.68, 6.3, null], "600 K": [0.071, 0.65, 6.2, null], "900 K": [0.23, 0.67, 5.9, null]}, "c": {"300 K": [0.075, 0.73, 6.5, null], "600 K": [0.082, 0.68, 6.1, null], "900 K": [0.45, 0.74, 5.7, null]}}, "undoped_seebeck_coefficient_microvolt_per_K": {"300 K": -161, "600 K": -77, "900 K": -51}, "undoped_seebeck_coefficient_with_scattering_by_density_of_states_microvolt_per_K": {"300 K": -625, "600 K": -323, "900 K": -209}, "undoped_seebeck_coefficient_by_axis_microvolt_per_K": {"a": {"300 K": -158, "600 K": -96, "900 K": -77}, "b": {"300 K": -860, "600 K": -532, "900 K": -414}, "c": {"300 K": 154, "600 K": 143, "900 K": 136}}, "undoped_conductivity_over_relaxation_time_1e18_per_ohm_m_s": {"300 K": 0.0001, "600 K": 0.044, "900 K": 0.41}, "undoped_conductivity_over_relaxation_time_by_axis_1e18_per_ohm_m_s": {"a": {"300 K": 0.00015, "600 K": 0.062, "900 K": 0.57}, "b": {"300 K": 5.2e-05, "600 K": 0.021, "900 K": 0.2}, "c": {"300 K": 0.00011, "600 K": 0.049, "900 K": 0.46}}, "undoped_carriers_of_each_sign_per_cm3": {"300 K": 700000000000000.0, "600 K": 3.1e+17, "900 K": 3e+18}, "fermi_level_above_the_conduction_band_bottom_eV": {"300 K": [-0.06, 0.01, 0.15, null], "600 K": [-0.16, -0.04, 0.13, null], "900 K": [-0.2, -0.12, 0.1, null]}, "conductivity_mass_in_electron_masses": {"300 K": [0.31, 0.32, 0.34, null], "600 K": [0.33, 0.33, 0.36, null], "900 K": [0.35, 0.36, 0.37, null]}, "seebeck_mass_in_electron_masses": {"300 K": [0.5, 0.5, 0.52, null], "600 K": [0.51, 0.51, 0.53, null], "900 K": [0.53, 0.53, 0.54, null]}, "highest_power_factor_over_relaxation_time_1e10_W_per_m_K2_s": {"300 K": 4.7, "600 K": 13, "900 K": 23}, "doping_at_that_power_factor_per_cm3": {"300 K": 3e+19, "600 K": 9e+19, "900 K": 2e+20}, "seebeck_coefficient_at_that_power_factor_microvolt_per_K": {"300 K": -134, "600 K": -135, "900 K": -135}, "gap_of_these_bands_eV": 0.52}, "structure": {"cell": {"a": 5.886, "b": 9.886, "c": 6.114}, "sites": [["Al", "4a", 0, 0, 0], ["Si", "4c", 0.0001, 0.25, 0.4378], ["P", "4c", 0.1136, 0.25, 0.0878], ["P", "8d", 0.1101, 0.0588, 0.6068]], "relaxed_in": "r²SCAN", "starting_structure": "a measured one from the Crystallography Open Database"}, "ground_state": {"method": "r²SCAN", "program": "dft", "energy_above_hull_meV_per_atom": 12, "magnetic_order": "none"}, "notes_on_the_results": {"notes": ["The undoped crystal's own electrons and holes change the coefficient by 10 μV/K or more up to 10¹⁸ per cm³ at 600 K and up to 10¹⁹ at 900 K, and the second set's often at heavier doping and lower temperature too. Those values hang on the gap, and on giving electrons and holes the same relaxation time. r²SCAN usually makes a gap too narrow. HSE06 gives these bands a gap of 0.87 eV.", "The bands have a gap of 0.52 eV, against a gap of 0.52 eV without spin–orbit coupling.", "Within 0.3 eV of their bottom, the conduction bands have minima at the zone-boundary point k = (0.5, 0, 0.5) (one valley, shared by 2 bands). Here k is in the reciprocal axes of the conventional cell. Valleys with a barrier of under 15 meV between them count as one. Where two bands cross, the interpolation can make the crossing look like a valley.", "The sums count the calculated bands' states within 1.2 eV of the band edges, with BoltzTraP2's limit on the Fermi function's argument (fd._FD_XMAX) set to 60. For the second set, our script finds the mean squared velocity at each energy in bins of 0.005 meV, on up to eight randomly shifted k-meshes.", "BoltzTraP2 interpolated the bands from 475 k-points that symmetry leaves distinct, and misses further points near the edges by about 1 meV. The crystal's lattice planes lie up to 9.9 Å apart, so each k-point near a band edge was put on a line of 12 across the zone, at right angles to those planes. As a check, the sums were repeated with lines of half as many, and with a Fourier series that is smoother from one line to the next, each time with other random shifts. That changes the given tables of Seebeck coefficients and conductivities by 4% or less, with a coefficient's size taken as at least 86 μV/K and at most 500.", "A null Seebeck coefficient at one doping is where the Fermi level would lie over 0.5 eV beyond the gap, which wasn't calculated.", "The remaining notes are on the crystal's structure and ground state.", "At its size, the gap in r²SCAN is typically 20 to 40% too narrow, by our tests, and can be under half the real one."]}, "run_times": {"this_property": ["r²SCAN+SOC single point with band energies, 6 runs (20 atoms, 75 k-points): from 14 s (bands at 9 k-points) to 1.9 min (bands at 131 k-points) on 16 vCPUs, summing to 5.4 min.", "BoltzTraP2, band interpolation and Boltzmann transport, 3 runs (20 atoms, 8 bands): from 9 s to 14 s (both of those: 475 irreducible k-points) on 4 vCPUs (Intel Xeon), summing to 36 s.", "BoltzTraP2, band interpolation and search for valleys (20 atoms, 8 bands, 220 irreducible k-points): 5 s on 4 vCPUs (Intel Xeon).", "Together these used 89 vCPU-minutes."]}}